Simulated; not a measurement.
{"formula": "Rb2CaMnBr6", "space_group": "R-3", "property": "effective masses", "method": {"name": "r²SCAN+U+rVV10 without spin–orbit coupling or phonons, as the bare bands' conductivity masses, averaged over each edge's carriers at 300 K", "program": "The DFT code and BoltzTraP2 26.3.1"}, "notes": ["A carrier's mass is the harmonic mean over directions.", "The distance to the next band is the least at one k-point, among the states within 0.1 eV of the edge.", "Spin–orbit coupling splits a degenerate valence top, and can make the holes' density-of-states mass lighter.", "The moments are held in their order, which a real crystal may have lost at 300 K. Another order, even of nearly the same energy, can halve or double a heavy mass.", "Values are capped at 50 mₑ. A heavier mass is only rough, and the interpolation's noise can make it far too light.", "These masses can depend strongly on the U, and with the same U two codes differed by a quarter in one of our tests. Real carriers in such a crystal may hop as small polarons, which are left out.", "The remaining notes are on the crystal's structure and ground state.", "In our tests on five chlorides and bromides, the gap in r²SCAN with a U was up to 1.5 eV too narrow.", "r²SCAN+U+rVV10 can choose the wrong magnetic order, or give one to a crystal that really has none."], "caution": "Some of these results are doubtful; see the notes after them.", "values": {"electron_mass_mₑ": 6.5, "electron_masses_by_direction_mₑ": {"in the ab plane": 4.4, "along c": "over 50"}, "electron_density_of_states_mass_mₑ": 6.1, "effective_density_of_conduction_states_at_300_K_per_cm3": 3.8e+20, "distance_to_the_next_conduction_band_of_its_spin_eV": 0.01, "hole_mass_mₑ": 14, "hole_masses_by_direction_mₑ": {"in the ab plane": 19, "along c": 9.0}, "hole_density_of_states_mass_mₑ": 16, "effective_density_of_valence_states_at_300_K_per_cm3": 1.7e+21, "distance_to_the_next_valence_band_of_its_spin_eV": 0.0}, "structure": {"cell": {"a": 7.773, "c": 18.52}, "sites": [["Rb", "6c", 0, 0, 0.252], ["Ca", "3a", 0, 0, 0], ["Mn", "3b", 0, 0, 0.5], ["Br", "18f", 0.0118, 0.4481, 0.2482]], "relaxed_in": "r²SCAN+U+rVV10 (U = 1.7 eV on Mn)", "starting_structure": "a calculated one from the Alexandria database"}, "ground_state": {"method": "r²SCAN+U+rVV10", "program": "dft", "energy_above_hull_meV_per_atom": 21, "magnetic_order": "antiferromagnetic"}, "notes_on_the_results": {"notes": ["Electrons: 4.44 mₑ in the ab plane and 77 along c, with a harmonic mean of 6.47. Their density-of-states mass, with all bands and valleys, is 6.11 mₑ. At the edge's own wavevector, the next band of its spin lies 0.06 eV higher. Among the states within 0.1 eV of the edge, that vertical distance falls to about 0.01 eV.", "Two bands of one spin meet at the valence top, to within 5 meV.", "The magnetic cell is twice as large as the crystal's primitive cell. That folds the bands, so the next band can be the same one, brought from another wavevector.", "The remaining notes are on the crystal's structure and ground state.", "The spins lie 7.6 Å or more apart and hardly couple, so they would be paramagnetic at all but the lowest temperatures."], "on_the_method": {"known_error": "We have no test on magnets or on bands as narrow as its electrons' and holes', whose masses depend strongly on the functional and the U, and whose real carriers often hop as small polarons."}}, "run_times": {"this_property": ["r²SCAN+U+rVV10 single point with band energies, 5 runs (20 atoms, 64 k-points, spin-polarised): from 24 s (bands at 15 k-points) to 1.8 min (bands at 320 k-points) on 16 vCPUs (Intel Xeon), summing to 6.0 min.", "BoltzTraP2, band interpolation and Boltzmann transport (20 atoms, 24 bands, 225 irreducible k-points): 6 s on 4 vCPUs (Intel Xeon).", "Together these used 97 vCPU-minutes."]}}